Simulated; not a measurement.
{"formula": "Zr2PtSi", "space_group": "Amm2", "property": "Bader charges", "method": {"name": "r²SCAN, with Bader's analysis of the density", "program": "our DFT code", "known_error": "In our tests on over 100 crystals, our DFT code's and VASP's mean charges of an element differed by 0.01 e in the median, and by about 0.3 e at most, in perchlorates, where our DFT code's match a calculation with all the electrons."}, "notes": ["Sites are numbered by element in the order of the structure's list, and are given only where an element's atoms differ by 0.05 e or more.", "A Bader charge is not an oxidation state: in a salt it's usually smaller, and in an alloy it also counts how the atoms share the space.", "Our own script averages the atoms' charges, and gives any maximum of the density on a bond between two like atoms of a non-metal or metalloid to those atoms.", "Electrons between the atoms, as in an electride, count as an atom's unless the density has a maximum there.", "The values leave out spin–orbit coupling."], "structure": {"cell": {"a": 3.88, "b": 3.774, "c": 10.273}, "sites": [["Zr", "2a", 0, 0, 0], ["Zr", "2b", 0.5, 0, 0.2951], ["Pt", "2a", 0, 0, 0.7212], ["Si", "2b", 0.5, 0, 0.5636]], "relaxed_in": "r²SCAN", "starting_structure": "a calculated one from the Alexandria database"}, "values": {"mean_charges_e": {"Zr": 1.61, "Pt": -2.11, "Si": -1.1}, "charges_of_unlike_sites_e": {"Zr1": 1.54, "Zr2": 1.67}, "mean_basin_volumes_Å3": {"Zr": 14.6, "Pt": 25.6, "Si": 20.6}}, "ground_state": {"method": "r²SCAN", "program": "our DFT code", "energy_above_hull_meV_per_atom": 77, "magnetic_order": "none"}, "run_times": {"this_property": ["Our DFT code, r²SCAN single point with Bader charges (4 atoms, 2,880 k-points): 50 s on 4 vCPUs (Intel Xeon)."]}}